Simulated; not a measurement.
{"material": "amorphous SiO₂/largely crystalline HfO₂ with an oxide layer of 75% Li and 25% Th", "family": "dipole layers between amorphous silica and largely crystalline hafnia", "design": {"dopant": "Th", "codopant": "Li", "share": 75}, "added_cations_1e14_per_cm2": {"Li": 5.44, "Th": 1.81}, "method": "Learned potentials made this structure. NEP89 quenched the two films, and PET-MAD relaxed them, and then, with every mass set to 25 u, melted the middle of the stack at 5000 K, held it at 3200 K for 4.5 ps, cooled it to 1400 K in 9 ps and then to 100 K, and relaxed it. r²SCAN at 500 eV (PAW, Γ point, dipole correction) then relaxed it for up to 12 steps, towards 0.12 eV/Å. Atoms tagged 0 stayed where the potentials put them, and those tagged 2 moved as one body. The undoped stacks' and crystalline oxides' values were calculated beforehand in the DFT code, with the same PAW files. A threshold shift is the vacuum step of a blank, which is the same stack with a layer of HfO₂, less this stack's.", "check_against_measurements": "This method missed its check: for six elements, differences between mean shifts were 0.32 V off, where 0.25 was allowed and predicting no change gives 0.44. That supports a large change's direction, and not its size. The other quantities are unchecked. No measured shift was compared for Li. No measured shift was compared for Th.", "limits": "There is no silicon channel, gate metal or fixed charge, and the layer was put at the interface by hand. The potentials have no explicit long-range electrostatics. PET-MAD's energies favour large dipoles more than r²SCAN's do, so it probably exaggerates differences between layers. The slab's free faces can set its gap. The melt's height is fixed by an assumed volume for each oxide, which the added thickness mostly repeats.", "note": "This is one small glass. Its step scatters from glass to glass by 0.6 to 1.2 V, depending on the layer, so only the mean of many is a prediction. A state's shares are as the DFT code divides it among the atoms, and another division would give other shares.", "zero_of_the_shifts": "The blank only adds HfO₂ to HfO₂, which should shift nothing, yet its vacuum step lies 0.26 ± 0.05 V from that of the stack with no layer, for an unknown cause. So the zero of these shifts is unsure by about that much, and those from the blank were mostly more negative than the measured ones.", "threshold_shift_of_all_cells_V": {"mean": -0.895, "standard_error": 0.072, "cells": 128, "mean_from_the_stack_with_no_layer": -0.631}, "r2SCAN": {"vacuum_step_hafnia_less_silica_eV": -1.597, "slab_gap_eV": 3.838, "highest_filled_state_shares": {"O": 0.93, "Si": 0.03, "Hf": 0.0, "Li": 0.03, "Th": 0.0}, "lowest_empty_state_shares": {"O": 0.4, "Si": 0.0, "Hf": 0.6, "Li": 0.0, "Th": 0.0}, "threshold_shift_V": -0.022, "largest_force_left_eV_per_angstrom": 0.071, "dopants": {"Li": {"effective_coordination_number": 2.75, "oxygen_bond_angstrom": 1.931, "share_of_its_oxygens_on_Si": 0.75, "share_of_its_oxygens_on_Hf": 0.44}, "Th": {"effective_coordination_number": 6.08, "oxygen_bond_angstrom": 2.352, "share_of_its_oxygens_on_Si": 0.67, "share_of_its_oxygens_on_Hf": 0.42}}, "Si_O_Si_bridges": 40, "oxygens_on_one_Si": 16, "O_O_bonds": 0}, "structure_from_the_learned_potentials": {"cell_angstrom": [10.5, 10.5, 28.0], "elements": "O O O O O O Si Si O Si Si O Si Si O O O Si O O O O O Si O Si O O O O O O Si O O Si Si Si O Si O O O O Si O O O Si O O Si Si Si O Si O O O Si O Si O O O Si O O O Si O O O Hf O Hf O O Hf O O O O O Hf Hf O O O O O O Hf O Hf O O O O Hf O O O O O O Hf Hf Hf Hf O O Hf O O O Hf Hf O O O Hf O O O Hf Hf Hf O Hf O O O Hf Hf O O Hf O O O O O Hf O Li Li Li Th O Th O O Li O Li O Li O", "tags": "010010110101110000001111100001100101110110010101000011100010001111111111211221122212122212112112111122211112121122222122212122222121121112112111111111111111111", "positions_angstrom": [[6.141, 8.973, 7.382], [1.005, 4.891, 13.978], [9.391, 1.949, 9.141], [10.166, 5.298, 6.335], [0.92, 7.849, 10.03], [6.963, 2.756, 8.494], [8.354, 3.19, 9.269], [2.702, 9.212, 13.423], [1.742, 6.793, 5.563], [3.727, 10.204, 10.583], [8.683, 5.002, 6.942], [9.073, 0.379, 11.307], [7.707, 6.232, 13.53], [6.746, 6.949, 16.003], [5.403, 3.307, 6.536], [3.148, 7.397, 7.74], [1.824, 9.548, 8.065], [3.17, 6.574, 6.336], [3.683, 3.306, 8.514], [4.172, 9.455, 9.131], [4.974, 0.685, 11.153], [7.903, 4.764, 12.918], [8.9, 7.405, 10.336], [3.791, 4.563, 11.859], [6.071, 7.596, 9.991], [0.199, 6.823, 6.086], [8.494, 9.266, 6.658], [4.538, 7.1, 5.607], [6.724, 8.22, 5.086], [4.597, 3.189, 11.387], [10.192, 8.431, 12.48], [7.877, 6.436, 6.72], [0.592, 8.653, 8.652], [2.197, 4.253, 11.634], [10.077, 9.801, 9.135], [9.045, 0.396, 9.699], [10.324, 7.492, 11.189], [7.092, 1.83, 14.326], [7.638, 0.006, 8.896], [7.409, 7.04, 10.792], [6.41, 6.319, 14.548], [3.407, 5.007, 6.587], [8.854, 4.558, 8.515], [0.198, 6.016, 11.741], [5.357, 8.448, 6.025], [7.344, 7.322, 12.388], [4.016, 9.436, 6.367], [5.724, 1.974, 13.453], [8.147, 7.855, 5.876], [7.968, 3.675, 6.256], [6.979, 1.038, 6.548], [7.304, 10.127, 7.369], [4.613, 1.814, 12.289], [5.503, 6.028, 9.856], [7.586, 0.342, 14.592], [4.506, 4.257, 7.503], [0.11, 7.644, 7.488], [5.345, 5.358, 8.416], [8.806, 8.482, 18.645], [3.329, 9.028, 7.815], [9.567, 7.525, 5.108], [6.842, 2.643, 6.884], [7.988, 3.212, 10.834], [10.242, 3.502, 12.116], [2.526, 0.72, 10.315], [8.63, 3.484, 12.278], [4.233, 5.73, 10.801], [2.432, 7.663, 13.811], [6.928, 5.492, 10.494], [0.837, 4.685, 12.398], [1.494, 10.324, 13.285], [7.613, 8.302, 16.066], [10.344, 3.592, 22.912], [3.344, 9.267, 17.322], [1.459, 8.635, 18.015], [10.342, 10.282, 21.386], [5.093, 9.164, 21.099], [6.965, 5.096, 19.205], [5.065, 6.292, 18.649], [5.092, 6.442, 20.9], [5.093, 3.913, 21.09], [6.841, 3.593, 22.909], [1.232, 2.966, 17.776], [8.592, 9.168, 21.094], [5.054, 1.145, 18.862], [6.842, 5.031, 21.38], [10.345, 6.398, 22.852], [10.34, 1.149, 22.863], [3.319, 9.79, 14.914], [1.592, 9.163, 21.095], [10.356, 5.55, 19.293], [3.204, 5.222, 19.196], [1.592, 7.69, 22.484], [3.571, 2.453, 18.697], [2.276, 1.194, 14.935], [8.593, 3.918, 21.098], [0.357, 1.543, 14.91], [2.034, 5.709, 16.856], [10.232, 7.032, 17.262], [6.937, 9.161, 17.748], [5.1, 1.192, 20.902], [8.592, 6.445, 20.897], [3.34, 8.838, 22.914], [6.871, 0.039, 19.33], [3.56, 7.66, 18.548], [3.322, 10.406, 19.207], [7.004, 3.874, 17.295], [1.592, 2.444, 22.488], [8.605, 6.489, 18.731], [5.092, 7.692, 22.486], [8.996, 6.571, 14.384], [8.471, 0.091, 17.264], [10.345, 5.029, 21.38], [3.343, 6.396, 22.856], [1.597, 6.44, 20.898], [10.341, 8.84, 22.911], [3.342, 10.277, 21.386], [10.135, 9.206, 17.352], [6.842, 6.399, 22.855], [6.843, 8.841, 22.912], [8.594, 1.197, 20.903], [1.74, 1.349, 18.737], [1.594, 3.91, 21.094], [6.822, 2.878, 15.548], [3.344, 3.59, 22.911], [3.344, 5.028, 21.381], [8.592, 7.695, 22.482], [5.094, 2.445, 22.485], [3.345, 1.148, 22.855], [8.488, 1.396, 18.738], [1.589, 1.19, 20.905], [2.114, 0.414, 16.956], [6.61, 7.603, 18.944], [6.843, 10.283, 21.387], [3.001, 3.954, 17.346], [10.393, 0.398, 19.022], [7.62, 5.83, 16.866], [8.593, 2.444, 22.489], [5.16, 10.229, 17.37], [6.566, 2.392, 18.571], [6.847, 1.15, 22.863], [4.151, 4.889, 13.36], [3.239, 2.819, 15.722], [1.56, 6.61, 18.604], [8.846, 3.02, 17.653], [1.777, 1.252, 11.881], [5.072, 2.552, 9.61], [10.34, 2.716, 16.398], [0.566, 6.81, 14.992], [5.028, 4.638, 17.312], [9.596, 10.404, 13.554], [5.342, 7.356, 16.739], [3.486, 9.259, 11.958], [4.12, 6.592, 13.924], [3.224, 1.713, 13.102], [4.62, 3.548, 14.576], [10.422, 9.076, 15.392], [2.434, 2.107, 9.049], [8.342, 2.309, 13.351]]}, "structure_after_r2SCAN": {"cell_angstrom": [10.5, 10.5, 28.0], "elements": "O O O O O O Si Si O Si Si O Si Si O O O Si O O O O O Si O Si O O O O O O Si O O Si Si Si O Si O O O O Si O O O Si O O Si Si Si O Si O O O Si O Si O O O Si O O O Si O O O Hf O Hf O O Hf O O O O O Hf Hf O O O O O O Hf O Hf O O O O Hf O O O O O O Hf Hf Hf Hf O O Hf O O O Hf Hf O O O Hf O O O Hf Hf Hf O Hf O O O Hf Hf O O Hf O O O O O Hf O Li Li Li Th O Th O O Li O Li O Li O", "tags": "010010110101110000001111100001100101110110010101000011100010001111111111211221122212122212112112111122211112121122222122212122222121121112112111111111111111111", "positions_angstrom": [[6.141, 8.973, 7.382], [0.952, 4.871, 13.873], [9.391, 1.949, 9.141], [10.166, 5.298, 6.335], [0.986, 7.866, 10.017], [6.963, 2.756, 8.494], [8.35, 3.187, 9.255], [2.76, 9.271, 13.299], [1.742, 6.793, 5.563], [3.738, 10.276, 10.506], [8.683, 5.002, 6.942], [9.047, 0.386, 11.273], [7.754, 6.272, 13.366], [6.739, 7.073, 15.72], [5.403, 3.307, 6.536], [3.148, 7.397, 7.74], [1.824, 9.548, 8.065], [3.17, 6.574, 6.336], [3.683, 3.306, 8.514], [4.172, 9.455, 9.131], [4.979, 0.816, 10.952], [7.968, 4.797, 12.796], [8.968, 7.442, 10.208], [3.79, 4.657, 11.77], [6.132, 7.642, 9.867], [0.199, 6.823, 6.086], [8.494, 9.266, 6.658], [4.538, 7.1, 5.607], [6.724, 8.22, 5.086], [4.602, 3.312, 11.247], [10.247, 8.398, 12.444], [7.877, 6.436, 6.72], [0.592, 8.653, 8.652], [2.203, 4.333, 11.516], [10.077, 9.801, 9.135], [9.042, 0.4, 9.671], [10.353, 7.494, 11.127], [7.05, 1.858, 14.171], [7.638, 0.006, 8.896], [7.47, 7.091, 10.655], [6.4, 6.363, 14.303], [3.407, 5.007, 6.587], [8.854, 4.558, 8.515], [0.153, 5.994, 11.647], [5.357, 8.448, 6.025], [7.441, 7.394, 12.246], [4.016, 9.436, 6.367], [5.745, 2.065, 13.233], [8.147, 7.855, 5.876], [7.968, 3.675, 6.256], [6.979, 1.038, 6.548], [7.304, 10.127, 7.369], [4.611, 1.922, 12.106], [5.531, 6.083, 9.818], [7.481, 0.354, 14.406], [4.506, 4.257, 7.503], [0.11, 7.644, 7.488], [5.345, 5.358, 8.416], [8.809, 8.658, 18.346], [3.329, 9.028, 7.815], [9.567, 7.525, 5.108], [6.842, 2.643, 6.884], [7.937, 3.19, 10.805], [10.264, 3.472, 11.957], [2.504, 0.741, 10.223], [8.658, 3.483, 12.202], [4.254, 5.869, 10.774], [2.517, 7.717, 13.67], [6.961, 5.538, 10.441], [0.828, 4.672, 12.29], [1.523, 10.344, 13.139], [7.597, 8.429, 15.738], [10.363, 3.776, 22.584], [3.367, 9.415, 17.033], [1.505, 8.771, 17.773], [10.361, 10.467, 21.059], [5.112, 9.348, 20.772], [6.971, 5.266, 18.904], [5.084, 6.449, 18.322], [5.111, 6.626, 20.572], [5.112, 4.097, 20.762], [6.859, 3.777, 22.582], [1.24, 3.142, 17.468], [8.611, 9.352, 20.766], [5.079, 1.317, 18.538], [6.861, 5.215, 21.052], [10.364, 6.583, 22.524], [10.359, 1.333, 22.536], [3.354, 9.864, 14.78], [1.61, 9.347, 20.767], [10.371, 5.69, 18.985], [3.222, 5.377, 18.882], [1.61, 7.874, 22.156], [3.593, 2.616, 18.363], [2.268, 1.296, 14.715], [8.612, 4.102, 20.77], [0.36, 1.648, 14.655], [2.057, 5.876, 16.547], [10.264, 7.197, 17.008], [6.968, 9.349, 17.399], [5.119, 1.376, 20.575], [8.611, 6.629, 20.57], [3.358, 9.023, 22.586], [6.898, 0.207, 18.997], [3.596, 7.814, 18.249], [3.353, 10.586, 18.901], [7.007, 4.023, 17.032], [1.611, 2.628, 22.161], [8.628, 6.669, 18.415], [5.111, 7.876, 22.159], [8.996, 6.592, 14.286], [8.527, 0.253, 16.944], [10.364, 5.213, 21.053], [3.362, 6.58, 22.528], [1.616, 6.624, 20.57], [10.36, 9.024, 22.583], [3.361, 10.461, 21.058], [10.198, 9.372, 17.126], [6.861, 6.583, 22.527], [6.862, 9.025, 22.585], [8.612, 1.381, 20.575], [1.764, 1.537, 18.429], [1.613, 4.095, 20.766], [6.714, 2.912, 15.369], [3.363, 3.774, 22.583], [3.362, 5.213, 21.053], [8.61, 7.879, 22.154], [5.113, 2.629, 22.157], [3.364, 1.332, 22.527], [8.517, 1.561, 18.413], [1.607, 1.374, 20.578], [2.054, 0.526, 16.694], [6.623, 7.778, 18.582], [6.862, 10.467, 21.06], [3.016, 4.109, 17.017], [10.415, 0.554, 18.735], [7.62, 5.978, 16.602], [8.612, 2.629, 22.161], [5.178, 10.395, 17.059], [6.602, 2.574, 18.334], [6.866, 1.334, 22.535], [4.141, 4.933, 13.281], [3.279, 2.894, 15.469], [1.585, 6.756, 18.315], [8.859, 3.181, 17.322], [1.736, 1.263, 11.751], [5.092, 2.531, 9.546], [10.362, 2.97, 16.044], [0.595, 6.91, 14.749], [5.036, 4.783, 17.0], [9.583, 10.45, 13.457], [5.312, 7.473, 16.401], [3.598, 9.353, 11.886], [4.242, 6.642, 13.839], [3.223, 1.765, 12.898], [4.77, 3.605, 14.436], [10.468, 9.181, 15.183], [2.398, 2.131, 8.97], [8.381, 2.355, 13.32]]}, "run_times": ["melt and quench of 2 cells with the learned potential PET-MAD, 64 runs (159 atoms): 2,558 to 6,768 s each on 4 vCPUs (AMD EPYC, Intel Xeon).", "r²SCAN relaxation, 128 runs (159 atoms): 116 to 1,027 s each on 16 vCPUs (AMD EPYC, Intel Xeon).", "HSE06 single point, 4 runs (159 atoms): 545 to 753 s each on 16 vCPUs (Intel Xeon)."]}